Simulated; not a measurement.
{"formula": "Y2Ag2Te3S", "space_group": "Cm", "property": "piezoelectric response", "method": {"name": "r²SCAN+rVV10, from the Berry phases and stresses of strained cells, the Born charges and the vibrations at Γ, at 0 K, with the response to a field in r²SCAN", "program": "dft", "known_error": "In our tests of r²SCAN on three crystals like wurtzite, d₃₃ was 2 to 20% from the measured one, and a soft crystal's coefficients, or those whose electrons' and atoms' parts largely cancel, can be much further off."}, "notes": ["The coefficients are the independent ones of one domain, in Voigt's notation, with x along a and y in the plane of a and b. e is for a held strain, and d for a free crystal.", "The values leave out spin–orbit coupling.", "The remaining notes are on the crystal's structure and ground state.", "r²SCAN+rVV10 puts Cu's and Ag's filled d levels too high, so such a compound's gap is typically 0.6 to 1.1 eV too narrow, and can close."], "values": {"largest_longitudinal_e_C_per_m2": 0.3, "largest_longitudinal_d_pC_per_N": 4.8, "largest_shear_d_pC_per_N": 10.3, "size_of_hydrostatic_d_pC_per_N": 1.9, "largest_longitudinal_g_mV_m_per_N": 27.0, "largest_thickness_coupling_k2_percent": 0.6, "largest_shear_thickness_coupling_k2_percent": 1.9, "largest_clamped_film_e31f_C_per_m2": 0.43, "largest_harvesting_figure_GPa": 1.2, "e_C_per_m2": {"e11": 0.28, "e12": -0.02, "e13": -0.08, "e15": -0.12, "e24": -0.1, "e26": -0.1, "e31": 0.28, "e32": -0.44, "e33": -0.11, "e35": -0.07}, "d_pC_per_N": {"d11": 3.8, "d12": 0.6, "d13": -3.5, "d15": -4.6, "d24": -4.4, "d26": -6.2, "d31": 3.9, "d32": -5.3, "d33": -0.3, "d35": -2.7}, "elastic_constants_GPa": {"C11": 104, "C12": 20.7, "C13": 38.0, "C22": 96.4, "C23": 45.4, "C33": 72.8, "C44": 29.1, "C55": 25.7, "C66": 19.7, "C15": -0.6, "C25": -0.7, "C35": -0.8, "C46": -3.8}}, "structure": {"cell": {"a": 9.536, "b": 10.269, "c": 4.445, "beta": 91.05}, "sites": [["Ag", "4b", 0, 0.2465, 0], ["Y", "2a", 0.2502, 0, 0.17], ["Y", "2a", 0.7044, 0, 0.7435], ["Te", "2a", 0.9336, 0, 0.251], ["Te", "4b", 0.2469, 0.2061, 0.6768], ["S", "2a", 0.5349, 0, 0.227]], "relaxed_in": "r²SCAN+rVV10", "starting_structure": "a calculated one from the Open Quantum Materials Database"}, "ground_state": {"method": "r²SCAN+rVV10", "program": "dft", "energy_above_hull_meV_per_atom": 49, "magnetic_order": "none"}, "notes_on_the_results": {"notes": ["The longitudinal e is largest in size along (x, y, z) = (0.19, 0.76, 0.62), at −0.30 C/m². Of that, −0.14 comes from the electrons with the atoms held, and −0.16 from the atoms' shifts, to which the vibration at 142 cm⁻¹ (56% Y and 42% Te, by kinetic energy) gives −0.12.", "A plate's most nearly longitudinal thickness vibration has a coupling k² of up to 0.6%, with the plate's normal along (x, y, z) = (0.25, 0.70, 0.67). Along it, the static permittivity with the cell held is 19.4, and the stiffness against stretching is 89 GPa. A shear thickness vibration's k² is up to 1.9%, with the normal along (x, y, z) = (0.80, 0.00, 0.59).", "In a film that its substrate holds in the plane, the transverse coefficient e₃₁,f, which is the charge on its faces for a stretch in the plane, is up to 0.43 C/m² in size, with the film's normal along (x, y, z) = (0.31, 0.00, 0.95). The harvesting figure e₃₁,f²/ε is up to 1.2 GPa, with the normal along (x, y, z) = (0.30, 0.00, 0.96), where the film's relative permittivity is 18.1.", "In size, the largest longitudinal d is 4.8 pC/N, along (x, y, z) = (0.31, 0.76, 0.57). The largest voltage coefficient g of a plate with electrodes on its faces, which is d over the free crystal's permittivity, both along its normal, is 27.0 mV m/N, along (x, y, z) = (0.31, 0.75, 0.59). The largest shear coefficient of any cut is 10.3 pC/N in size, with the field along (x, y, z) = (0.32, 0.00, 0.95), and the shear in the plane normal to the field. The hydrostatic coefficient, which is the polarisation that an equal pressure on all sides gives, is 1.9 pC/N in size."]}, "run_times": {"this_property": ["r²SCAN+rVV10 finite-difference Γ-point phonons with their ground state (8 atoms, 120 k-points): 8.8 min on 16 vCPUs (Intel Xeon).", "r²SCAN DFPT permittivity and Born charges with their ground state (8 atoms, 120 k-points, 480-point k-mesh for the field's response in a reduced basis): 5.2 min on 16 vCPUs (Intel Xeon).", "r²SCAN+rVV10 single point with Berry-phase polarisation, 9 runs (8 atoms, 490 k-points): 85 s to 2.2 min each on 16 vCPUs, summing to 16 min.", "Together these used 8.0 vCPU-hours."]}}